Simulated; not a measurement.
{"step": "AlHF2* → AlHF* + F*", "face": "Al₃Ta(110)", "about": "Part of a network of reactions for the thermal atomic layer deposition of Al3Ta on itself. The slab was cut from the crystal at rev-vdW-DF2's lattice (a = 3.846, c = 8.550 Å), and is 8.1 Å thick, with its lowest 57% of atoms held and Al outermost. In rev-vdW-DF2 it had the lowest surface energy of 23 endings of 9 low-index faces that aren't polar, each in its smallest cell, at chemical potentials midway between those of the film's equilibria with its two neighbouring solids. In rev-vdW-DF2's tests of this slab with Cl, CO and an adatom, a finer k-mesh than the energies' moved an energy of adsorption by up to 0.01 eV (0.7%), a wider cell (where the site was the same) by 0.01 eV (0.6%), and more held layers by 0.04 eV (2.3%), where the percentages are of those energies' mean size.", "method": "Plane-wave PAW DFT in our DFT code. rev-vdW-DF2 made the structures and vibrations, from starts that learned potentials proposed, and r²SCAN+rVV10, optB88-vdW and RPBE are single points on those structures. optB88-vdW is close kin to rev-vdW-DF2, so their agreement shows little, and RPBE has no dispersion, so it binds large fragments too weakly. A star marks what is adsorbed. Each fragment is alone in its cell on a clean face, where a film that grows is crowded and rough. Energies are electronic, with no zero-point energy unless they say so. The slab is Al66Ta18, with its lowest 48 atoms held, in a cell of 1.40 nm² by 25 Å, with a dipole correction. Its k-mesh is 2×2 shifted for structures and 3×3 for energies, which are extrapolated from a Gaussian smearing of 0.2 eV. Each energy had a search for lower electronic states. rev-vdW-DF2's also tested for a magnet, and the other methods have spin only where it found one. Wavenumbers are with the slab held still, so by the reduced mass the stretch of a bond to one of its atoms is too low, by up to about half where that atom is much the lighter. Reactants and products are each at their lowest found, and apart, from runs that aren't among those timed here. Free molecules and solids were relaxed in rev-vdW-DF2 too, in cells and meshes of their own, and each method has one cutoff for them and the slab. Atoms count as bonded within 1.22 times the sum of their covalent radii plus 0.1 Å, and hollows of different stacking aren't told apart.", "search": "The learned potential PET-MAD began 18 scans and 40 guesses with the bonds half made, and refined the lowest, which it also tried at 24 other places. Another learned potential climbed from 32 copies of the lowest tops. DFT tried 3 of the lowest paths, and a lower one may exist. Moves between sites and conformers are taken to be faster than the step. One calculator jumped between all these structures, which is the likely cause of any warning on its trajectory's energy.", "known_errors": ["Against 15 barriers of small molecules on Ru, Rh, Ir and NiAl, derived from measurements (three are those of functionals that match molecular beams, one of them RPBE), the mean absolute error was 0.41 eV (46% of the mean size) in rev-vdW-DF2, 0.50 (55%) in r²SCAN+rVV10, 0.35 (39%) in optB88-vdW and 0.16 (18%) in RPBE. On average rev-vdW-DF2 put the 7 from the gas 0.56 eV (77%) too low, the 5 splittings on the surface 0.29 eV (31%) too low and the 3 recombinations 0.28 eV (22%) too high. In rev-vdW-DF2, 29 differences between them of over 0.2 eV (0.87 on average) were 58% off, and 86% had the right sign. So rev-vdW-DF2 missed our pass mark (0.2 eV and 25%, with differences under 50% off and 85% right in sign). RPBE met it. Trends between faces are barely tested. No measured case had a halogen, a precursor or a large ligand, or was on Mo or a silicide.", "In all 26 whole reactions that were checked against tabulated enthalpies (of metal halides, carbonyls and RuO₄), all four methods put the way from the gaseous precursor to the film too far uphill, by a mean 1.6 to 1.9 eV a molecule (47% to 57% of the mean size). Their spread doesn't show this error, and how it's shared among the steps is unknown.", "A random 162 steps were searched again on PET-MAD alone, about three times as hard and from another seed. In rev-vdW-DF2 its top was over 0.1 eV lower (about 14% of a typical barrier) in 24, and that much higher in 11. Only 10 of the lower ones were converged saddles that lead to the products, and those were at most 0.5 eV lower.", "As a test of the program alone, VASP made r²SCAN+rVV10 single points on the same structures for 1099 steps of smaller fragments without spin. Its barriers differed from our DFT code's by a mean 0.004 eV (0.6% of their mean size), and by at most 0.03."], "outcome": "The top is a saddle that was converged on DFT's forces, with a negative curvature along its mode. DFT relaxations from its two sides gave the structures before and after it. Those could stop at 0.05 eV/Å, so either may be a shelf and no true minimum.", "top_above_the_reactants_eV": {"rev-vdW-DF2": 0.68, "r²SCAN+rVV10": 0.78, "optB88-vdW": 0.69, "RPBE": 0.67, "range": "0.11 eV, 16% of their mean size (0.10 eV without RPBE)"}, "top_above_the_free_molecule_eV": {"rev-vdW-DF2": -1.42, "r²SCAN+rVV10": -1.61, "optB88-vdW": -1.4, "RPBE": -0.88, "range": "0.73 eV, 55% of their mean size (0.21 eV without RPBE)", "signs": "agree"}, "reaction_energy_eV": {"rev-vdW-DF2": 0.74, "r²SCAN+rVV10": 0.83, "optB88-vdW": 0.76, "RPBE": 0.71, "range": "0.12 eV, 16% of their mean size (0.09 eV without RPBE)", "signs": "agree"}, "rates": {"about": "By transition-state theory, at kT/h over the highest in free energy of the top and the two sides, with no tunnelling, diffusion or count of equivalent paths. Where two fragments meet, a constant is per site, and is to be multiplied by both coverages. The adsorbate's atoms vibrate harmonically on a rigid slab, with imaginary modes and those under 50 cm⁻¹ raised to that, which understates the entropy of what is loosely bound.", "°C": [200, 300, 400], "forward": {"rev-vdW-DF2_zero_point_change_to_the_top_eV": -0.03, "rev-vdW-DF2_prefactor_over_the_top_at_300_°C_per_s": "8.7e+12", "log10_rate_constant_per_s": {"rev-vdW-DF2": [5.8, 7.2, 8.1], "r²SCAN+rVV10": [4.8, 6.3, 7.3], "optB88-vdW": [5.5, 7.0, 8.0], "RPBE": [6.1, 7.3, 8.2], "range": [1.3, 1.0, 0.9], "range_without_RPBE": [1.0, 0.9, 0.8]}}, "backward": {"rev-vdW-DF2_zero_point_change_to_the_top_eV": 0.0, "rev-vdW-DF2_prefactor_over_the_top_at_300_°C_per_s": "3.4e+12", "log10_rate_constant_per_s": {"rev-vdW-DF2": [13.0, 13.1, 13.0], "r²SCAN+rVV10": [13.0, 13.0, 12.9], "optB88-vdW": [13.0, 13.1, 13.1], "RPBE": [13.0, 12.9, 12.9], "range": [0.0, 0.2, 0.2], "range_without_RPBE": [0.0, 0.1, 0.2]}}, "from_the_gas": {"about": "Of an ideal gas that is trapped at every collision, and then either leaves or takes this step, on 15 sites a nm².", "collisions_per_site_and_s_at_10_Pa": [9900.0, 9000.0, 8300.0], "log10_chance_per_collision": {"rev-vdW-DF2": [0.0, 0.0, 0.0], "r²SCAN+rVV10": [0.0, 0.0, 0.0], "optB88-vdW": [0.0, 0.0, 0.0], "RPBE": [0.0, 0.0, 0.0], "range": [0.0, 0.0, 0.0], "range_without_RPBE": [0.0, 0.0, 0.0]}}}, "in_rev-vdW-DF2": {"apart": {"AlHF2*": "Al to 4 Al and 1 Ta; F to 1 Al (×2)", "AlHF*": "Al to 4 Al and 1 Ta; F to 1 Al", "F*": "F to 2 Al"}, "along_the_path": {"before": {"eV_against_the_top_on_the_structures_mesh": -0.67, "parting_Al1–F3_Å": 1.86, "bonded": "Al to 4 Al and 1 Ta; F to 1 Al (×2)"}, "top": {"eV_against_the_top_on_the_structures_mesh": 0.0, "parting_Al1–F3_Å": 2.63, "bonded": "Al to 4 Al and 1 Ta; F to 1 Al; F to 2 Al"}, "after": {"eV_against_the_top_on_the_structures_mesh": -0.06, "parting_Al1–F3_Å": 2.86, "bonded": "Al to 4 Al and 1 Ta; F to 1 Al; F to 2 Al"}}, "at_the_top": {"bonds_to_the_slab_Å": {"Al1–Ta(s)": [2.67], "Al1–Al(s)": [2.81, 2.84, 3.04, 3.13], "F2–Al(s)": [1.9], "F3–Al(s)": [1.81, 2.3]}, "own_bonds_Å": {"Al1–F2": 1.87, "Al1–H4": 1.59}, "bader_charge_e": -1.19, "bader_charges_e": {"Al1": 1.43, "F2": -0.97, "F3": -0.97, "H4": -0.69}, "work_function_eV": {"clean": 4.01, "with_it": 4.32}, "d_band_centre_of_the_bonded_atoms_when_clean_eV": 0.47, "largest_move_of_a_slab_atom_Å": 0.13, "wavenumbers_cm-1": "110i 107 124 139 170 251 291 394 443 479 601 1864", "structure_Å": "Al1 0.00 0.00 1.42; F2 1.27 -1.30 1.87; F3 0.41 2.60 1.54; H4 -0.77 0.24 2.79; Ta(s) 0.07 0.19 -1.24; Al(s) -1.29 2.36 0.01; Al(s) 1.50 -1.98 0.11; Al(s) 1.49 2.40 0.10; Al(s) -1.33 -2.00 -0.08"}}, "notes": ["No barrier was sought between the gas and its adsorbed state.", "In rev-vdW-DF2, r²SCAN+rVV10, optB88-vdW, RPBE the top lies below the reactants or the products, so the barrier is only the rise to the higher of those."], "run_times": ["a search for a fragment's poses with the learned potential PET-MAD (88 atoms): 311 s on 16 vCPUs (AMD EPYC).", "a search for a step's saddles with the learned potential PET-MAD (88 atoms): 416 s on 16 vCPUs (AMD EPYC).", "rev-vdW-DF2 search for a saddle and its ends in our DFT code, with the learned potential PET-MAD choosing the steps, 2 runs (88 atoms): 418 to 1,196 s each on 16 vCPUs (Intel Xeon).", "rev-vdW-DF2 relaxation of a slab in our DFT code (84 atoms): 35 s on 16 vCPUs (AMD EPYC).", "rev-vdW-DF2 single point on a slab in our DFT code, with a search for lower electronic states, 3 runs (84 to 88 atoms): 18 to 240 s each on 16 vCPUs (AMD EPYC).", "r²SCAN+rVV10 single point on a slab in our DFT code, with a search for lower electronic states, 2 runs (84 to 88 atoms): 126 to 225 s each on 16 vCPUs (AMD EPYC, Intel Xeon).", "optB88-vdW single point on a slab in our DFT code, with a search for lower electronic states, 2 runs (84 to 88 atoms): 29 to 64 s each on 16 vCPUs (AMD EPYC, Intel Xeon).", "RPBE single point on a slab in our DFT code, with a search for lower electronic states, 2 runs (84 to 88 atoms): 28 to 47 s each on 16 vCPUs (AMD EPYC, Intel Xeon).", "searches for saddles and their ends with a learned potential, and not DFT (88 atoms): 6 s on one shared H100.", "rev-vdW-DF2 force constants of an adsorbate by finite differences in our DFT code (88 atoms): 427 s on 16 vCPUs (Intel Xeon)."]}